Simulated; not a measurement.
{"formula": "Li2Zr(PO4)2", "space_group": "P-3", "property": "refractive index and optical absorption", "method": {"name": "r²SCAN by independent particles, moved to HSE06's gap, without excitons, local fields, phonons or spin–orbit coupling", "program": "dft", "known_error": "In our tests on 54 crystals with direct gaps over 1.2 eV, it missed the refractive index measured below the gap by 3% on average, while Abbe numbers were about a quarter too high, and absorption near the edge was often only half the measured."}, "notes": ["Coordinates of k are in the reciprocal axes of the conventional cell.", "The remaining notes are on the crystal's structure and ground state.", "The gap in r²SCAN is typically 20 to 30% too narrow, by our tests."], "structure": {"cell": {"a": 4.99, "c": 7.246}, "sites": [["Li", "2d", "1/3", "2/3", 0.2995], ["Zr", "1a", 0, 0, 0], ["P", "2d", "1/3", "2/3", 0.7509], ["O", "2d", "1/3", "2/3", 0.5478], ["O", "6g", 0.0527, 0.3668, 0.8322]], "relaxed_in": "r²SCAN", "starting_structure": "a calculated one from the Open Quantum Materials Database"}, "values": {"refractive_index_at_long_wavelengths": 1.68, "electronic_permittivity": 2.81, "refractive_index_at_589_nm": 1.7, "refractive_index_at_589_nm_by_polarisation": {"across c": 1.69, "along c": 1.71}, "birefringence_at_long_wavelengths": 0.017, "birefringence_at_589_nm": 0.019, "abbe_number": 49, "onset_of_direct_absorption_at_1_per_μm_eV": 5.71, "onset_above_band_gap_eV": 0.06, "onset_of_direct_absorption_at_10_per_μm_eV": 5.93, "direct_absorption_at_589_nm_per_μm": 0, "efficiency_of_an_ideal_solar_cell_0.5_μm_thick_by_direct_absorption_percent": 0.0}, "ground_state": {"method": "r²SCAN", "program": "dft", "energy_above_hull_meV_per_atom": 60, "magnetic_order": "none"}, "notes_on_the_results": {"notes": ["Every transition is moved up by 1.22 eV, which makes the least direct gap 5.71 eV, as in HSE06. The band gap in HSE06 is 5.66 eV, and without phonons nothing is absorbed between the two.", "The transition across r²SCAN's least direct gap, at a point near k = (0.23, 0.38, 0.14), is weak: its Kane energy 2|p|²/m is 0.09 eV, as a mean over polarisations (0.13 across c and 0.01 along c). No transition at that point up to 3.0 eV higher has a mean Kane energy of 1 eV.", "Up to 13 eV, the mean ε₂, smoothed by 0.1 eV, has peaks of 1.7 at 6.3 eV, 1.8 at 8.7 eV, 1.7 at 9.3 eV and 4.0 at 11.3 eV.", "The onsets share the error of HSE06's gap. In our tests on crystals other than halides to which it gave 4 to 6 eV, HSE06 missed 14 measured band gaps by 0.4 eV on average, nearly always too narrow, and 28 edges of absorption by as much, either way."]}, "run_times": {"this_property": ["HSE06 single point with band energies (13 atoms, 36 k-points, bands at 5 k-points): 13 s on 16 vCPUs (Intel Xeon).", "r²SCAN single point with independent-particle optics (13 atoms, 150 k-points, 75-point k-mesh for the optics, 79 bands, k·p interpolation between the k-points): 43 s on 4 vCPUs (Intel Xeon).", "r²SCAN single point with independent-particle optics (13 atoms, 150 k-points, 1 k-point for the optics, 27 empty bands): 20 s on 4 vCPUs (Intel Xeon).", "Together these used 7.7 vCPU-minutes."]}}